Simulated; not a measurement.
{"formula": "Rb3AcU2O9", "space_group": "P-3m1", "property": "band gap", "method": {"name": "HSE06, without phonons or spin–orbit coupling, but for the values that name the coupling", "program": "dft", "known_error": "In our three tests on gaps that end in an empty f level, HSE06 without spin–orbit coupling lay 0 to 1.1 eV above the measured optical gap."}, "notes": ["The change that spin–orbit coupling makes to the gap is from HSE06 made self-consistent with it."], "structure": {"cell": {"a": 6.281, "c": 7.731}, "sites": [["Rb", "1a", 0, 0, 0], ["Rb", "2d", "1/3", "2/3", 0.3333], ["Ac", "1b", 0, 0, 0.5], ["U", "2d", "1/3", "2/3", 0.8435], ["O", "3e", 0.5, 0, 0], ["O", "6i", 0.1818, 0.8182, 0.6918]], "relaxed_in": "r²SCAN", "starting_structure": "a calculated one from the Alexandria database"}, "values": {"band_gap_eV": 3.69, "gap_type": "indirect, but nearly direct", "valence_top_at": "Γ", "conduction_bottom_at": "A", "least_direct_gap_eV": 3.72, "least_direct_gap_at": "Γ", "band_gap_with_spin_orbit_eV": 2.99, "least_direct_gap_with_spin_orbit_eV": 3.0}, "ground_state": {"method": "r²SCAN", "program": "dft", "energy_above_hull_meV_per_atom": 23, "band_gap_eV": 2.09, "band_gap_with_spin_orbit_eV": 1.48, "magnetic_order": "none"}, "run_times": {"this_property": ["HSE06 single point with band energies (15 atoms, 36 k-points, bands at 3 k-points): 2.3 min on 16 vCPUs (Intel Xeon).", "HSE06 single point (15 atoms, 18 k-points): 31 s on 16 vCPUs (Intel Xeon).", "HSE06+SOC single point (15 atoms, 18 k-points): 2.8 min on 32 vCPUs (Intel Xeon).", "Together these used 2.2 vCPU-hours."]}}